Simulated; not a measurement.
{"formula": "NiSc7Br12", "space_group": "R-3", "property": "orbital make-up of the electronic states", "method": {"name": "r²SCAN+rVV10, with Löwdin's projections of the states", "program": "our DFT code", "known_error": "In our tests on 61 crystals, our DFT code and VASP agreed within 0.05 eV on a centre and 1 point on a share nine times in ten, but another choice of orbitals often changes a share by 10 to 60% of itself, and typically moves a centre by 0.1 eV, or by 0.3 for an early metal's d and 0.7 for a metal's p."}, "notes": ["Our DFT code projects the states on free atoms' orbitals, made orthogonal by Löwdin's method, and our own script averages over energy, so counts and shares are approximate.", "A shell's centre is the mean energy of the middle 80% of its filled states, over all its element's atoms, and its marks are the means around their 10% and 90% points. Its count includes its share of the bonds, so a formally empty shell has one too.", "Energies are from the valence-band top, and states are counted down to −12 eV, or −17 for Sc 3d and Br 4p. A shell may have gaps between its marks, so its centre is a mean and needn't be a level. Weight in a distant band can pull a mark far out, and the centre too.", "The shares of the highest filled and the lowest empty state are means over any states that are degenerate with them. Those within 0.3 eV can differ, since a flatter band nearby can outweigh that state.", "The rest of the states lies in shells that aren't named, such as most elements' outer s, or in no orbital, as between the atoms. Most metals' empty p shells aren't projected on, so their neighbours' counts and shares take in part of that weight.", "The d shell of Sc is wide enough to take in part of the neighbours' states, so its weight in the filled states can be too high.", "These states are calculated without spin–orbit coupling, which would split Br 4p.", "The remaining notes are on the crystal's structure and ground state.", "Without a U, the gap in r²SCAN+rVV10 of a compound with moments on an open d shell can be several times too narrow.", "r²SCAN+rVV10 can choose the wrong magnetic order, or give one to a crystal that really has none."], "caution": "The crystal's structure or ground state is in some doubt; see the notes after the results.", "values": {"filled_shells": {"Ni 3d": {"electrons_per_atom": 8.6, "centre_eV": -2.98, "lower_mark_eV": -3.0, "upper_mark_eV": -2.9}, "Sc 3d": {"electrons_per_atom": 1.7, "centre_eV": -2.82, "lower_mark_eV": -5.9, "upper_mark_eV": -0.4}, "Br 4p": {"electrons_per_atom": 5.4, "centre_eV": -5.16, "lower_mark_eV": -6.4, "upper_mark_eV": -3.9}}, "shares_within_0.3_eV_of_the_valence_band_top_percent": {"Sc 3d": 86, "Br 4p": 8, "Ni 3d": 2, "the rest": 4}, "shares_within_0.3_eV_of_the_conduction_band_bottom_percent": {"Sc 3d": 84, "Ni 3d": 7, "Br 4p": 5, "the rest": 4}, "shares_of_the_highest_filled_state_percent": {"Sc 3d": 85, "Br 4p": 9, "the rest": 6}, "shares_of_the_lowest_empty_state_percent": {"Sc 3d": 84, "Ni 3d": 8, "Br 4p": 4, "the rest": 4}, "other_spins_edge_below_the_valence_band_top_eV": 0.46, "other_spins_edge_above_the_conduction_band_bottom_eV": 0.01, "top_and_bottom_have_opposite_spins": false}, "structure": {"cell": {"a": 13.79, "c": 9.422}, "sites": [["Ni", "3a", 0, 0, 0], ["Sc", "3b", 0, 0, 0.5], ["Sc", "18f", 0.0451, 0.1616, 0.8521], ["Br", "18f", 0.0213, 0.5861, 0.6607], ["Br", "18f", 0.0518, 0.1815, 0.3364]], "relaxed_in": "r²SCAN+rVV10", "starting_structure": "a calculated one from the Materials Project"}, "ground_state": {"method": "r²SCAN+rVV10", "program": "our DFT code", "energy_above_hull_meV_per_atom": 0, "magnetic_order": "ferromagnetic", "kind_of_order_is_decided_in_this_method": false}, "notes_on_the_results": {"notes": ["The remaining notes are on the crystal's structure and ground state.", "The magnetic order is undecided, since the lowest states are too close to rank with confidence. The spins lie 8.6 Å or more apart and hardly couple, so they would be paramagnetic at all but the lowest temperatures."]}, "run_times": {"this_property": ["Our DFT code, r²SCAN+rVV10 single point with density of states (20 atoms, 4×4×4 k-mesh, 8×8×8 k-mesh for the density of states, spin-polarised): 89 s on 16 vCPUs (AMD EPYC)."]}}